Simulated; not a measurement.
{"formula": "C2H4LiO5P", "space_group": "P2_1/c", "property": "Bader charges", "method": {"name": "r²SCAN+rVV10, with Bader's analysis of the density", "program": "our DFT code", "known_error": "In our tests on over 100 crystals, our DFT code's and VASP's mean charges of an element differed by 0.01 e in the median, and by about 0.3 e at most, in perchlorates, where our DFT code's match a calculation with all the electrons."}, "notes": ["Sites are numbered by element in the order of the structure's list, and are given only where an element's atoms differ by 0.05 e or more.", "A Bader charge is not an oxidation state: in a salt it's usually smaller, and in an alloy it also counts how the atoms share the space.", "Our own script averages the atoms' charges, and gives any maximum of the density on a bond between two like atoms of a non-metal or metalloid to those atoms.", "The remaining notes are on the crystal's structure and ground state.", "The gap in r²SCAN+rVV10 is typically 20 to 30% too narrow, by our tests."], "values": {"mean_charges_e": {"Li": 0.91, "H": 0.39, "C": 0.51, "P": 3.66, "O": -1.43}, "charges_of_unlike_sites_e": {"H1": 0.67, "H2": 0.66, "H3": 0.11, "H4": 0.11, "C1": -0.66, "C2": 1.68, "O1": -1.56, "O2": -1.5, "O3": -1.56, "O4": -1.29, "O5": -1.23}, "mean_basin_volumes_Å3": {"Li": 3.0, "H": 3.6, "C": 7.8, "P": 3.5, "O": 17.0}}, "structure": {"cell": {"a": 6.393, "b": 10.513, "c": 7.283, "beta": 94.64}, "sites": [["Li", "4e", 0.0995, 0.1774, 0.4302], ["H", "4e", 0.0904, 0.0968, 0.0838], ["H", "4e", 0.2788, 0.5516, 0.1042], ["H", "4e", 0.3887, 0.7362, 0.6534], ["H", "4e", 0.4063, 0.5925, 0.5286], ["C", "4e", 0.3898, 0.633, 0.6649], ["C", "4e", 0.4347, 0.094, 0.699], ["P", "4e", 0.1369, 0.5848, 0.7383], ["O", "4e", 0.0318, 0.1473, 0.8883], ["O", "4e", 0.1229, 0.0654, 0.2152], ["O", "4e", 0.1305, 0.6124, 0.9406], ["O", "4e", 0.3538, 0.167, 0.5834], ["O", "4e", 0.3822, 0.5269, 0.2106]], "relaxed_in": "r²SCAN+rVV10", "starting_structure": "a measured one from the Crystallography Open Database"}, "ground_state": {"method": "r²SCAN+rVV10", "program": "our DFT code", "energy_above_hull_meV_per_atom": 110, "magnetic_order": "none"}, "run_times": {"this_property": ["Our DFT code, r²SCAN+rVV10 single point with Bader charges (52 atoms, 84 k-points): 25 s on 16 vCPUs (AMD EPYC)."]}}